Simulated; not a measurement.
{"defect": "a vacancy of N", "place": "1.8 Å into the amorphous Si₃N₄ from interface 2, the N face, (000-1), of GaN under Si₃N₄", "stack": "Si₃N₄ on the polar faces of GaN", "series": ["the N vacancy in a stack of Si₃N₄ on the polar faces of GaN, by its depth at interface 2, the N face, (000-1), of GaN under Si₃N₄"], "model": "The clean cell has 292 atoms and is 11.5 × 11.5 Å in the plane. It repeats 12 Å of GaN and 11 Å of amorphous Si₃N₄, with no vacuum. In the plane the GaN has r²SCAN's lattice constant (a = 3.184 Å). The film is one small network of about 3.0 g/cm³, which stands in for the glass. 10% of its atoms are H, which its band edges and permittivity leave out. Interface 1 has 13 Ga–N bonds to the film. Interface 2 has seven N–Si bonds to the film, with three threefold N atoms left unbonded to it. Both faces' bonding was chosen by counting electrons, to fill every bond and to offset the crystal's polarisation. In r²SCAN the highest filled level, which lies mostly on N in the film, is 0.4 eV over the channel's valence edge. The cell has one twofold N atom, five fourfold N atoms and one fivefold Si atom. The cell is one of 48 networks that were annealed by switching bonds under a model of springs, with 21 H atoms on chosen sorts of site. The learned potential PET-MAD relaxed the lowest, and r²SCAN chose among eight for a low energy, a clean gap, a small field in the channel and a usual density. The cell was aged until 47 anneals and pushes with PET-MAD proposed nothing that r²SCAN put 0.01 eV lower. r²SCAN then relaxed its atoms and its period. A real interface has many local structures, and this is only one.", "method": "Plane-wave PAW DFT in our DFT code, with waves that fade out about a cutoff of 510 eV and end at 561, the one k-point (¼, ¼, ¼) and 0.01 eV of Gaussian smearing. The meta-GGA r²SCAN and the screened hybrid HSE06 each relaxed all the atoms, at a fixed lattice. The learned potential PET-MAD, which knows no charge, relaxed 72 starts near this site and proposed 21 forms. Rough neutral single points, and then the relaxed states' orbitals, suggested which charges could be stable with the Fermi level between about 0.0 and 4.8 eV on HSE06's scale below. No charge past ±4 was tried, nor past ±2 in a cell that differs from the clean one only by an O atom or an added H. r²SCAN relaxed the likeliest forms, and some that were built by rule, with the charge +4, +3, +2, +1, 0, −1, −2, −3 or −4. In each charge that it held, it also relaxed any new form among the lowest two that another learned potential found from those forms and 32 or more distortions. That search had two rounds, whose starts and forms are counted together, repeats included. The second had more and other distortions, and handed up to twice as many forms to r²SCAN. HSE06 relaxed the lowest of them and further starts, with the charge +3, +2, +1, 0 or −1. Each charge's lowest state was then solved again, in every functional, with a free spin and a search for lower electronic states. A charge counts only if it stays at the defect. Its periodic images are removed by this study's own solution of Komsa and Pasquarello's model, with a Gaussian charge and a fitted dipole between layers of calculated permittivity, lined up at the far atoms. As a check, HSE06 relaxed each state again in a cell of twice the area, without that search. A layer's band edges are calculated apart, in the same functional on a k-mesh, and lined up by the potential at its inner atoms. They are the bulk material's, and lack a thin layer's confinement, though a monolayer's are those of the lone sheet. A crystal's have r²SCAN's shift from spin–orbit coupling, which nothing else has, and a glass's lie in the tails of its bands. No energy has vibrations or temperature.", "known_errors": "Against 10 measured levels of dangling bonds at Si and SiC under SiO₂, HSE06 was 0.58 eV off on average (28% of the gap). That failed our check, as it did no better between like cases than predicting no change. On Si its +1/0 levels were on average 0.31 eV too low (28%), and its 0/−1 levels 0.13 eV too high (12%). On SiC those of a C adatom over a second-layer C, which may not be the measured centre, were 2.01 eV too high (62%). On the hollow site, which was tried afterwards, its +1/0 level was 0.43 eV too low (13%), and its 0/−1 level 0.92 eV too high (28%). Against 46 measured levels of main-group defects in bulk crystals, placed in the middle of such stacks' channels, HSE06 gave a value for 43, and was 0.13 eV off on average (7% of the gap). That missed our marks, but beat predicting no change between like cases. Against 24 measured levels of transition metals placed likewise, HSE06 was 0.18 eV off on average (13% of the gap). That passed our check. Against 9 measured levels in insulators, which are less surely assigned, HSE06 gave a value for 7, and was 0.54 eV off on average (8% of the insulator's calculated gap), mostly too low. That missed our marks, but beat predicting no change between like cases. Against 36 measured valence offsets at insulators, HSE06 was 0.73 eV off on average (36% of their size), mostly too low. That missed our marks, but beat predicting no change between like cases. HSE06's isotropic hyperfine couplings were a median of 22% from 9 measured ones. That missed our marks, but beat predicting no change between like cases. This stack's HSE06 barrier for holes from amorphous Si₃N₄ into GaN, at its (0001) face, is 0.10 eV (23%) over the median of 4 laboratories' measurements, which span 1.6 eV. This stack's HSE06 barrier for holes from GaN into amorphous Si₃N₄, at its (000-1) face, is 0.51 eV (11% of the latter layer's calculated gap) under the median of 2 laboratories' measurements. At the nitride's K centre (a dangling bond on Si with three N behind it), HSE06 had the neutral's spin on that Si, as measured, at 6 of 6 sites, and the measured negative U at 2 of 6 sites (with no value at 1). The mean of its two levels was 1.22 eV too low (27% of the gap). This is no independent check. A 4×4 k-mesh moved r²SCAN's formation energies of seven defects by up to 0.03 eV (about 1%) in a stack on Si that is 12 Å wide, and a Si vacancy's by 0.18 eV (about 5%) in one of 11 Å. The search for forms had one round unless the method says two, and it can miss a lower one, above all in a glass. After one round, a harder search put some charge over 0.1 eV lower in r²SCAN in 18 of 70 random defects, by 0.55 eV on average (19% of those formation energies) and up to 1.3. After two, a third round did so in 8 of 50 others, by 0.47 eV on average (23% of those formation energies) and up to 1.0. A state with fewer than two unpaired electrons had our DFT code's light search for lower electronic states, and its standard one lowered none of 180 such states. In 139 defects, VASP's r²SCAN levels on the same structures differed by 0.02 eV on average (0.8% of the first layer's HSE06 gap).", "notes": ["The defect may have further levels in its own layer's wider gap, since a charge whose orbital lies in the bands of GaN can't be kept on it here.", "A level within about 1 eV of an edge of amorphous Si₃N₄ may be that of a carrier which the glass traps by itself, beside the defect.", "In HSE06 the valence band of amorphous Si₃N₄ reaches into the gap of GaN, to 0.33 eV, so a level or a Fermi level under that lies in that band."], "conventions": "Edges, levels and orbitals count from each functional's own valence edge of GaN, where that layer comes nearest to the defect. A formation energy has the Fermi level there, and exchanges atoms with N₂ molecules. Atoms keep their numbers in the clean stack. The near atoms' places count from the defect's centre, with z across the layers. Each is at its periodic image nearest that, so a bond may cross the cell's edge. An IAO charge is an atom's charge in our DFT code's intrinsic atomic orbitals. A distortion includes any shift of whole layers against each other, which so small a cell can exaggerate.", "the_site_in_the_clean_stack_in_HSE06": {"atoms": [{"atom": "N248", "bonds_angstrom": ["Si 1.740", "Si 1.774", "Si 1.802"], "bond_angles_degrees": [108.9, 120.8, 129.3], "iao_charge": -1.08}], "distances_between_its_neighbours_angstrom": [2.91, 3.06, 3.2]}, "band_edges_eV": {"HSE06": {"GaN": {"valence": 0.0, "conduction": 3.21}, "amorphous Si₃N₄": {"valence": 0.33, "conduction": 4.78}}, "HISS": {"GaN": {"valence": 0.0, "conduction": 4.06}, "amorphous Si₃N₄": {"valence": 0.26, "conduction": 5.54}}, "TASK": {"GaN": {"valence": 0.0, "conduction": 3.11}, "amorphous Si₃N₄": {"valence": 0.42, "conduction": 4.93}}, "r²SCAN": {"GaN": {"valence": 0.0, "conduction": 2.36}, "amorphous Si₃N₄": {"valence": 0.42, "conduction": 3.97}}, "G₀W₀ from HSE06, in the bulk crystal, on HSE06's scale, with no like correction to the defect's levels": {"known_error": "G₀W₀'s edges aren't shown to be better than the hybrids'. It has no vertex terms or vibrations, its gap of Si is 1.41 eV, or 26% over the 1.12 measured at room temperature, and a start from r²SCAN made seven crystals' gaps 6 to 15% narrower.", "GaN": {"valence": -0.8, "conduction": 3.11}}}, "lowest held charges as the Fermi level rises through the gap of GaN": {"HSE06": ["+3", "+2", "+1", "−1"], "HISS": ["+3", "+2", "+1", "−1"], "TASK": ["+3", "+2", "+1", "−1"], "r²SCAN": ["+3", "+2", "+1", "−1"]}, "charge_transition_levels": [{"charges": "+3/+2", "eV": {"HSE06": 1.04, "HISS": 1.32, "TASK": 0.6, "r²SCAN": 0.42}, "against GaN": {"in the gap": ["HSE06", "HISS", "TASK", "r²SCAN"]}, "in_HSE06": {"both_charges_can_be_the_lowest": true, "mass_weighted_distortion_angstrom_root_u": 2.1, "from the edges of GaN, eV": {"over_valence": 1.04, "under_conduction": 2.17}, "from the edges of amorphous Si₃N₄, eV": {"over_valence": 0.7, "under_conduction": 3.74}, "at the fixed atoms of charge +3": {"vertical_level_eV": 2.4, "relaxation_energy_eV": 1.36}, "at the fixed atoms of charge +2": {"vertical_level_eV": 0.04}, "eV in a cell of twice the area": 1.16}}, {"charges": "+2/+1", "eV": {"HSE06": 1.62, "HISS": 2.12, "TASK": 1.41, "r²SCAN": 1.05}, "against GaN": {"in the gap": ["HSE06", "HISS", "TASK", "r²SCAN"]}, "in_HSE06": {"both_charges_can_be_the_lowest": true, "mass_weighted_distortion_angstrom_root_u": 11.8, "note": "The two charges differ in their bonds, so the distortion and any relaxation energy include that rebonding, which may have a barrier.", "from the edges of GaN, eV": {"over_valence": 1.62, "under_conduction": 1.59}, "from the edges of amorphous Si₃N₄, eV": {"over_valence": 1.29, "under_conduction": 3.16}, "at the fixed atoms of charge +2": {"vertical_level_eV": 3.17, "relaxation_energy_eV": 1.55}, "at the fixed atoms of charge +1": {"vertical_level_eV": 0.35, "relaxation_energy_eV": 1.27}, "eV in a cell of twice the area": 1.52}}, {"charges": "+1/0", "eV": {"HSE06": 3.05, "HISS": 3.42, "TASK": 2.83, "r²SCAN": 2.43}, "against GaN": {"in the gap": ["HSE06", "HISS", "TASK"], "over the conduction edge": ["r²SCAN"]}, "in_HSE06": {"both_charges_can_be_the_lowest": false, "mass_weighted_distortion_angstrom_root_u": 3.7, "note": "The two charges differ in their bonds, so the distortion and any relaxation energy include that rebonding, which may have a barrier.", "from the edges of GaN, eV": {"over_valence": 3.05, "under_conduction": 0.16}, "from the edges of amorphous Si₃N₄, eV": {"over_valence": 2.72, "under_conduction": 1.73}, "at the fixed atoms of charge 0": {"vertical_level_eV": 1.73, "relaxation_energy_eV": 1.32}, "eV in a cell of twice the area": 3.08}}, {"charges": "+1/−1", "eV": {"HSE06": 2.38, "HISS": 2.63, "TASK": 2.11, "r²SCAN": 1.85}, "against GaN": {"in the gap": ["HSE06", "HISS", "TASK", "r²SCAN"]}, "in_HSE06": {"both_charges_can_be_the_lowest": true, "mass_weighted_distortion_angstrom_root_u": 8.9, "note": "The two charges differ in their bonds, so the distortion and any relaxation energy include that rebonding, which may have a barrier.", "from the edges of GaN, eV": {"over_valence": 2.38, "under_conduction": 0.83}, "from the edges of amorphous Si₃N₄, eV": {"over_valence": 2.05, "under_conduction": 2.4}, "eV in a cell of twice the area": 2.46}}, {"charges": "0/−1", "eV": {"HSE06": 1.71, "HISS": 1.84, "TASK": 1.4, "r²SCAN": 1.27}, "against GaN": {"in the gap": ["HSE06", "HISS", "TASK", "r²SCAN"]}, "in_HSE06": {"both_charges_can_be_the_lowest": false, "mass_weighted_distortion_angstrom_root_u": 6.7, "note": "The two charges differ in their bonds, so the distortion and any relaxation energy include that rebonding, which may have a barrier.", "from the edges of GaN, eV": {"over_valence": 1.71, "under_conduction": 1.5}, "from the edges of amorphous Si₃N₄, eV": {"over_valence": 1.38, "under_conduction": 3.06}, "at the fixed atoms of charge 0": {"vertical_level_eV": 4.02, "relaxation_energy_eV": 2.3}, "at the fixed atoms of charge −1": {"vertical_level_eV": 0.88, "relaxation_energy_eV": 0.84}, "eV in a cell of twice the area": 1.84}}], "U = E(q+1) + E(q−1) − 2E(q), in eV, by q": {"+2": {"HSE06": 0.58, "HISS": 0.8, "TASK": 0.81, "r²SCAN": 0.63}, "+1": {"HSE06": 1.43, "HISS": 1.3, "TASK": 1.42, "r²SCAN": 1.38}, "0": {"HSE06": -1.34, "HISS": -1.58, "TASK": -1.43, "r²SCAN": -1.16}}, "charge_states": [{"charge": "+3", "formation_energy_eV": {"HSE06": -2.03, "HISS": -2.71, "r²SCAN": -0.12}, "in_HSE06": {"net_spin_moment_mu_B": 0, "atoms": [{"atom": "Si219", "bonds_angstrom": {"N244": 1.7, "N246": 1.7, "N10": 1.702}, "bond_angles_degrees": [105.8, 119.4, 128.7], "iao_charge": 1.48, "iao_charge_in_the_clean_stack": 1.44}, {"atom": "Si189", "bonds_angstrom": {"N257": 1.699, "N235": 1.735, "N177": 1.821, "N273": 1.842}, "bond_angles_degrees": [93.1, 98.4, 110.7, 115.3, 117.6, 118.1], "iao_charge": 1.47, "iao_charge_in_the_clean_stack": 1.46}, {"atom": "Si167", "bonds_angstrom": {"H168": 1.473, "N259": 1.73, "N8": 1.798, "N5": 1.832}, "bond_angles_degrees": [95.9, 109.2, 109.2, 110.5, 111.8, 119.5], "iao_charge": 1.26, "iao_charge_in_the_clean_stack": 1.28}, {"atom": "N177", "bonds_angstrom": {"H178": 1.029, "Si191": 1.76, "Si189": 1.821}, "bond_angles_degrees": [112.8, 113.7, 121.6], "iao_charge": -0.95, "iao_charge_in_the_clean_stack": -1.01}, {"atom": "Si223", "bonds_angstrom": {"N268": 1.747, "N270": 1.771, "N235": 1.795, "N250": 2.099}, "bond_angles_degrees": [77.8, 82.6, 94.7, 123.6, 124.0, 153.3], "iao_charge": 1.44, "iao_charge_in_the_clean_stack": 1.44}], "distances_across_the_defect_angstrom": {"Si219–Si189": 4.62, "Si189–Si167": 4.97, "Si219–Si167": 5.08}, "new_bonds_angstrom": {"N5–Si167": 1.83, "N177–Si189": 1.82, "Si223–N250": 2.1}, "broken_bonds_angstrom": {"N177–Si223": 2.35}, "largest_move_of_a_host_atom_angstrom": {"within 5 Å": 1.57, "beyond": 0.47}, "localised_orbitals": [{"eV": 2.14, "spin": "both", "filling": 0.0, "share_on_the_near_atoms": 0.75, "largest_shares": {"Si219": 0.47, "N10": 0.08, "N246": 0.07}}], "included_correction_for_periodic_images_eV": 0.94, "near_atoms_angstrom": {"Si219": [1.97, 0.08, 0.76], "N235": [-0.89, -1.83, -1.76], "N246": [2.17, 1.66, 0.16], "N10": [1.45, -0.14, 2.36], "Si195": [-2.38, -0.93, -1.27], "N273": [-1.98, 0.49, -2.17], "N8": [-1.75, 0.54, 2.46], "Si189": [-0.7, -0.58, -2.95], "N244": [2.83, -1.33, 0.35], "N252": [0.12, 2.52, -1.94], "Ga26": [0.07, 1.06, 3.07], "N259": [-3.21, -0.65, 0.22], "N257": [0.86, 0.06, -3.18], "Si167": [-3.05, 0.75, 1.23], "H168": [-2.77, 1.92, 0.39], "Si230": [1.3, 3.06, -0.75], "H174": [0.58, 3.1, 1.63], "N250": [-3.3, -2.13, -2.15], "Si223": [-1.57, -3.16, -2.76], "N177": [-1.4, -1.47, -4.38], "N5": [-4.38, 1.15, 2.42], "H178": [-0.68, -1.88, -5.0], "N268": [-2.42, -4.53, -2.09], "N270": [-0.62, -4.12, -3.9], "Si191": [-2.79, -0.85, -5.26]}}, "change of HSE06's formation energy in a cell of twice the area, eV": -0.07, "higher_forms_without_the_electronic_search": {"r²SCAN": [{"eV_higher": 0.09, "net_spin_moment_mu_B": 0, "new_bonds_angstrom": {"N5–Si167": 1.79, "N177–Si189": 1.83, "Si190–N259": 2.09, "Si219–N254": 2.13, "Si219–N279": 1.65, "Si223–N250": 2.06}, "broken_bonds_angstrom": {"N10–Si219": 3.33, "Si190–N279": 3.59}}, {"eV_higher": 0.98, "net_spin_moment_mu_B": 0, "new_bonds_angstrom": {"N5–Si167": 1.85, "N179–Si189": 2.1, "Si189–Si219": 2.54, "Si223–N250": 2.09}, "broken_bonds_angstrom": {"Si189–N273": 3.45}}]}}, {"charge": "+2", "formation_energy_eV": {"HSE06": -0.99, "HISS": -1.39, "r²SCAN": 0.3}, "in_HSE06": {"net_spin_moment_mu_B": 1, "atoms": [{"atom": "Si219", "bonds_angstrom": {"N244": 1.78, "N246": 1.795, "N10": 1.799}, "bond_angles_degrees": [98.2, 111.1, 119.9], "iao_charge": 1.08, "iao_charge_in_the_clean_stack": 1.44}, {"atom": "Si189", "bonds_angstrom": {"N257": 1.699, "N235": 1.735, "N177": 1.814, "N273": 1.843}, "bond_angles_degrees": [93.2, 99.6, 110.4, 114.3, 117.8, 118.3], "iao_charge": 1.47, "iao_charge_in_the_clean_stack": 1.46}, {"atom": "Si167", "bonds_angstrom": {"H168": 1.473, "N259": 1.731, "N8": 1.797, "N5": 1.835}, "bond_angles_degrees": [95.8, 109.0, 109.1, 110.5, 112.3, 119.5], "iao_charge": 1.26, "iao_charge_in_the_clean_stack": 1.28}, {"atom": "N177", "bonds_angstrom": {"H178": 1.028, "Si191": 1.746, "Si189": 1.814}, "bond_angles_degrees": [113.8, 113.9, 122.5], "iao_charge": -0.96, "iao_charge_in_the_clean_stack": -1.01}, {"atom": "Si223", "bonds_angstrom": {"N268": 1.738, "N270": 1.77, "N235": 1.78, "N250": 2.087}, "bond_angles_degrees": [78.1, 83.1, 95.2, 123.4, 125.0, 152.3], "iao_charge": 1.44, "iao_charge_in_the_clean_stack": 1.44}], "distances_across_the_defect_angstrom": {"Si219–Si189": 4.34, "Si219–Si167": 4.82, "Si189–Si167": 4.98}, "new_bonds_angstrom": {"N5–Si167": 1.83, "N177–Si189": 1.81, "Si223–N250": 2.09}, "broken_bonds_angstrom": {"N177–Si223": 2.43}, "largest_move_of_a_host_atom_angstrom": {"within 5 Å": 1.57, "beyond": 0.5}, "hirshfeld_spins": {"Si219": 0.61}, "hyperfine_couplings_MHz": [{"atom": "Si219", "isotope": "Si-29", "isotropic": -868.2, "principal_values": [-995.6, -805.0, -803.9]}, {"atom": "Ga28", "isotope": "Ga-69", "isotropic": 102.0, "principal_values": [96.8, 98.0, 111.2]}, {"atom": "Si209", "isotope": "Si-29", "isotropic": -39.6, "principal_values": [-44.2, -37.4, -37.3]}, {"atom": "N10", "isotope": "N-14", "isotropic": 25.4, "principal_values": [21.9, 22.1, 32.1]}], "localised_orbitals": [{"eV": 0.31, "spin": "up", "filling": 1.0, "share_on_the_near_atoms": 0.81, "largest_shares": {"Si219": 0.51, "N10": 0.09, "N246": 0.09}}, {"eV": 2.99, "spin": "down", "filling": 0.0, "share_on_the_near_atoms": 0.7, "largest_shares": {"Si219": 0.45}}], "included_correction_for_periodic_images_eV": 0.41, "near_atoms_angstrom": {"Si219": [1.69, 0.02, 0.62], "N235": [-0.89, -1.84, -1.77], "N246": [2.18, 1.68, 0.17], "N10": [1.5, -0.14, 2.4], "Si195": [-2.36, -0.94, -1.26], "N273": [-1.97, 0.49, -2.17], "N8": [-1.74, 0.53, 2.47], "Si189": [-0.69, -0.59, -2.95], "N244": [2.82, -1.34, 0.36], "N252": [0.14, 2.52, -1.93], "Ga26": [0.1, 1.03, 3.07], "N259": [-3.2, -0.66, 0.22], "N257": [0.86, 0.06, -3.18], "Si167": [-3.04, 0.74, 1.24], "H168": [-2.76, 1.91, 0.4], "Si230": [1.32, 3.03, -0.72], "H174": [0.59, 3.07, 1.64], "N250": [-3.29, -2.14, -2.15], "Si223": [-1.57, -3.18, -2.73], "N177": [-1.38, -1.43, -4.4], "N5": [-4.37, 1.15, 2.43], "H178": [-0.67, -1.85, -5.02], "N268": [-2.42, -4.54, -2.07], "N270": [-0.63, -4.12, -3.9], "Si191": [-2.78, -0.84, -5.26]}}, "change of HSE06's formation energy in a cell of twice the area, eV": 0.05, "higher_forms_without_the_electronic_search": {"r²SCAN": [{"eV_higher": 0.45, "net_spin_moment_mu_B": 1, "new_bonds_angstrom": {"N5–Si167": 1.85, "N179–Si189": 2.09, "Si189–Si219": 2.54, "Si223–N250": 2.11}, "broken_bonds_angstrom": {"Si189–N273": 3.46}}, {"eV_higher": 1.01, "net_spin_moment_mu_B": 1, "new_bonds_angstrom": {"N5–Si167": 1.8, "Si189–Si219": 2.48, "Si190–N259": 2.01, "Si219–N279": 1.75, "Si223–N250": 2.08}, "broken_bonds_angstrom": {"N10–Si219": 3.31, "Si190–N279": 3.5}}]}}, {"charge": "+1", "formation_energy_eV": {"HSE06": 0.64, "HISS": 0.73, "r²SCAN": 1.35}, "in_HSE06": {"net_spin_moment_mu_B": 0, "atoms": [{"atom": "Si219", "bonds_angstrom": {"N244": 1.765, "N246": 1.801, "N10": 1.844, "Si189": 2.538}, "bond_angles_degrees": [89.3, 95.7, 104.9, 108.2, 121.9, 137.1], "iao_charge": 1.07, "iao_charge_in_the_clean_stack": 1.44}, {"atom": "Si189", "bonds_angstrom": {"N235": 1.68, "N257": 1.705, "N179": 2.107, "Si219": 2.538}, "bond_angles_degrees": [76.1, 104.2, 109.8, 112.1, 120.4, 124.1], "iao_charge": 1.12, "iao_charge_in_the_clean_stack": 1.46}, {"atom": "Si167", "bonds_angstrom": {"H168": 1.467, "N259": 1.708, "N8": 1.812, "N5": 1.868}, "bond_angles_degrees": [94.2, 105.9, 110.2, 110.4, 113.7, 120.6], "iao_charge": 1.25, "iao_charge_in_the_clean_stack": 1.28}, {"atom": "N273", "bonds_angstrom": {"Si195": 1.636, "Si227": 1.662}, "bond_angles_degrees": [136.5], "iao_charge": -1.16, "iao_charge_in_the_clean_stack": -1.07}], "distances_across_the_defect_angstrom": {"Si219–Si189": 2.54, "Si219–Si167": 4.9, "Si189–Si167": 5.02}, "new_bonds_angstrom": {"N5–Si167": 1.87, "N179–Si189": 2.11, "Si189–Si219": 2.54, "Si223–N250": 2.08}, "broken_bonds_angstrom": {"Si189–N273": 3.37}, "largest_move_of_a_host_atom_angstrom": {"within 5 Å": 1.54, "beyond": 0.33}, "localised_orbitals": [{"eV": 3.98, "spin": "both", "filling": 0.0, "share_on_the_near_atoms": 0.45, "largest_shares": {"Si189": 0.17, "Si219": 0.14, "N179": 0.05, "N10": 0.03}}], "included_correction_for_periodic_images_eV": 0.08, "near_atoms_angstrom": {"Si219": [1.74, -0.1, 0.43], "Si189": [0.67, -1.05, -1.67], "N235": [-0.82, -1.82, -1.7], "N10": [1.45, -0.19, 2.25], "N246": [2.16, 1.62, 0.11], "Si195": [-2.28, -0.73, -1.37], "N273": [-2.13, 0.8, -1.93], "N8": [-1.74, 0.54, 2.47], "N257": [1.1, 0.05, -2.9], "N252": [0.11, 2.53, -1.9], "Ga26": [0.1, 1.01, 3.0], "N259": [-3.13, -0.63, 0.22], "N244": [2.95, -1.38, 0.38], "Si167": [-3.02, 0.76, 1.21], "Si230": [1.31, 3.03, -0.73], "H168": [-2.79, 2.0, 0.46], "H174": [0.59, 3.09, 1.63], "N179": [2.12, -2.09, -2.8], "Si227": [-3.17, 2.03, -2.35], "N5": [-4.37, 1.15, 2.44]}}, "change of HSE06's formation energy in a cell of twice the area, eV": -0.05, "higher_forms_without_the_electronic_search": {"HSE06": [{"eV_higher": 0.03, "net_spin_moment_mu_B": 0, "new_bonds_angstrom": {"N5–Si167": 1.84, "Si189–Si219": 2.62, "Si223–N250": 2.13}}], "r²SCAN": [{"eV_higher": 0.04, "net_spin_moment_mu_B": 0, "new_bonds_angstrom": {"N5–Si167": 1.84, "Si189–Si219": 2.61, "Si223–N250": 2.15}}, {"eV_higher": 0.33, "net_spin_moment_mu_B": 0, "new_bonds_angstrom": {"N5–Si167": 1.8, "Si189–Si219": 2.49, "Si190–N259": 2.01, "Si219–N279": 1.76, "Si223–N250": 2.07}, "broken_bonds_angstrom": {"N10–Si219": 3.19, "Si190–N279": 3.51}}, {"eV_higher": 0.49, "net_spin_moment_mu_B": 0, "new_bonds_angstrom": {"N177–Si189": 1.74}, "broken_bonds_angstrom": {"N177–Si223": 3.0}}, {"eV_higher": 0.69, "net_spin_moment_mu_B": 0, "new_bonds_angstrom": {"N5–Si167": 1.84, "N177–Si189": 1.81, "Si223–N250": 2.13}, "broken_bonds_angstrom": {"N177–Si223": 2.54}}]}}, {"charge": "0", "formation_energy_eV": {"HSE06": 3.69, "HISS": 4.15, "r²SCAN": 3.78}, "in_HSE06": {"net_spin_moment_mu_B": 1, "atoms": [{"atom": "Si219", "bonds_angstrom": {"N244": 1.782, "N246": 1.806, "N10": 1.844, "Si189": 2.442}, "bond_angles_degrees": [87.2, 95.2, 106.9, 112.1, 117.6, 134.4], "iao_charge": 1.0, "iao_charge_in_the_clean_stack": 1.44}, {"atom": "Si189", "bonds_angstrom": {"N235": 1.699, "N257": 1.749, "Si219": 2.442}, "bond_angles_degrees": [101.2, 114.4, 132.1], "iao_charge": 0.85, "iao_charge_in_the_clean_stack": 1.46}, {"atom": "Si167", "bonds_angstrom": {"H168": 1.467, "N259": 1.704, "N8": 1.818, "N5": 1.871}, "bond_angles_degrees": [93.7, 105.7, 110.0, 111.0, 114.2, 120.3], "iao_charge": 1.25, "iao_charge_in_the_clean_stack": 1.28}, {"atom": "N273", "bonds_angstrom": {"Si195": 1.635, "Si227": 1.655}, "bond_angles_degrees": [137.1], "iao_charge": -1.17, "iao_charge_in_the_clean_stack": -1.07}], "distances_across_the_defect_angstrom": {"Si219–Si189": 2.44, "Si219–Si167": 4.85, "Si189–Si167": 4.89}, "new_bonds_angstrom": {"N5–Si167": 1.87, "Si189–Si219": 2.44, "Si223–N250": 2.08}, "broken_bonds_angstrom": {"Si189–N273": 3.43}, "largest_move_of_a_host_atom_angstrom": {"within 5 Å": 1.56, "beyond": 0.31}, "hirshfeld_spins": {"Si189": 0.36, "Si219": 0.13, "Si221": 0.11, "N179": 0.06}, "hyperfine_couplings_MHz": [{"atom": "Si189", "isotope": "Si-29", "isotropic": -446.8, "principal_values": [-542.2, -402.8, -395.3]}, {"atom": "Si219", "isotope": "Si-29", "isotropic": -261.2, "principal_values": [-282.4, -251.1, -250.1]}, {"atom": "Si221", "isotope": "Si-29", "isotropic": -26.1, "principal_values": [-41.6, -18.9, -17.7]}, {"atom": "N183", "isotope": "N-14", "isotropic": 20.5, "principal_values": [18.5, 18.7, 24.3]}], "localised_orbitals": [{"eV": 2.1, "spin": "up", "filling": 1.0, "share_on_the_near_atoms": 0.64, "largest_shares": {"Si189": 0.33, "Si219": 0.13, "Si221": 0.08, "N179": 0.08}}, {"eV": 3.9, "spin": "down", "filling": 0.0, "share_on_the_near_atoms": 0.35, "largest_shares": {"Si189": 0.15, "Si219": 0.07, "Si221": 0.06, "N244": 0.03}}], "included_correction_for_periodic_images_eV": -0.03, "near_atoms_angstrom": {"Si219": [1.69, -0.02, 0.5], "Si189": [0.64, -1.09, -1.43], "N235": [-0.89, -1.79, -1.64], "N10": [1.47, -0.14, 2.33], "N246": [2.19, 1.68, 0.15], "Si195": [-2.31, -0.72, -1.37], "N257": [1.14, -0.02, -2.72], "N273": [-2.17, 0.81, -1.91], "N8": [-1.75, 0.56, 2.48], "N252": [0.11, 2.52, -1.87], "Ga26": [0.1, 1.03, 3.03], "N259": [-3.16, -0.62, 0.23], "N244": [2.95, -1.28, 0.41], "Si167": [-3.04, 0.77, 1.21], "Si230": [1.32, 3.04, -0.71], "H168": [-2.81, 2.01, 0.47], "H174": [0.59, 3.11, 1.64], "Si227": [-3.19, 2.05, -2.34], "N5": [-4.37, 1.17, 2.46]}}, "change of HSE06's formation energy in a cell of twice the area, eV": -0.02, "higher_forms_without_the_electronic_search": {"HSE06": [{"eV_higher": 0.16, "net_spin_moment_mu_B": 1, "new_bonds_angstrom": {"N5–Si167": 1.85, "Si189–Si219": 2.44, "Si189–Si221": 2.35, "Si223–N250": 2.08}, "broken_bonds_angstrom": {"N9–Si221": 3.24, "Si189–N273": 3.55}}], "r²SCAN": [{"eV_higher": 0.18, "net_spin_moment_mu_B": 1, "new_bonds_angstrom": {"N5–Si167": 1.85, "Si189–Si219": 2.44, "Si189–Si221": 2.35, "Si223–N250": 2.09}, "broken_bonds_angstrom": {"N9–Si221": 3.22, "Si189–N273": 3.53}}, {"eV_higher": 0.25, "net_spin_moment_mu_B": 1, "new_bonds_angstrom": {"N5–Si167": 1.89, "N179–Si189": 2.0, "Si189–Si221": 2.36, "Si223–N250": 2.06}, "broken_bonds_angstrom": {"N9–Si221": 3.1, "Si189–N273": 3.7}}, {"eV_higher": 0.32, "net_spin_moment_mu_B": 1, "new_bonds_angstrom": {"N5–Si167": 1.83, "Si189–Si219": 2.54}, "broken_bonds_angstrom": {"Si189–N273": 2.98, "Si195–N235": 2.93}}, {"eV_higher": 0.36, "net_spin_moment_mu_B": 1, "new_bonds_angstrom": {"N179–Si189": 2.11, "Si189–Si219": 2.54, "Si223–N250": 2.09}, "broken_bonds_angstrom": {"Si189–N273": 3.4}}]}}, {"charge": "−1", "formation_energy_eV": {"HSE06": 5.4, "HISS": 5.99, "r²SCAN": 5.04}, "in_HSE06": {"net_spin_moment_mu_B": 0, "atoms": [{"atom": "Si219", "bonds_angstrom": {"N244": 1.804, "N246": 1.827, "N10": 1.835, "Si189": 2.44}, "bond_angles_degrees": [83.6, 96.4, 107.8, 112.2, 117.5, 134.7], "iao_charge": 0.97, "iao_charge_in_the_clean_stack": 1.44}, {"atom": "Si189", "bonds_angstrom": {"N235": 1.704, "N257": 1.76, "Si221": 2.348, "Si219": 2.44}, "bond_angles_degrees": [75.1, 100.7, 113.1, 113.2, 119.1, 131.6], "iao_charge": 0.78, "iao_charge_in_the_clean_stack": 1.46}, {"atom": "Si167", "bonds_angstrom": {"H168": 1.467, "N259": 1.706, "N8": 1.821, "N5": 1.87}, "bond_angles_degrees": [93.8, 105.5, 109.5, 111.8, 113.8, 120.4], "iao_charge": 1.25, "iao_charge_in_the_clean_stack": 1.28}, {"atom": "N9", "bonds_angstrom": {"Ga30": 1.847, "Ga16": 1.852, "Ga25": 1.859}, "bond_angles_degrees": [109.8, 112.7, 119.7], "iao_charge": -0.93, "iao_charge_in_the_clean_stack": -0.87}, {"atom": "Si221", "bonds_angstrom": {"N251": 1.778, "N244": 1.793, "N183": 1.823, "Si189": 2.348}, "bond_angles_degrees": [86.6, 99.1, 102.3, 113.0, 122.6, 133.2], "iao_charge": 1.12, "iao_charge_in_the_clean_stack": 1.44}, {"atom": "N273", "bonds_angstrom": {"Si195": 1.637, "Si227": 1.652}, "bond_angles_degrees": [137.5], "iao_charge": -1.17, "iao_charge_in_the_clean_stack": -1.07}], "distances_across_the_defect_angstrom": {"Si219–Si189": 2.44, "Si219–Si167": 4.84, "Si189–Si167": 4.92}, "new_bonds_angstrom": {"N5–Si167": 1.87, "Si189–Si219": 2.44, "Si189–Si221": 2.35, "Si223–N250": 2.05}, "broken_bonds_angstrom": {"N9–Si221": 3.28, "Si189–N273": 3.47}, "largest_move_of_a_host_atom_angstrom": {"within 5 Å": 1.59, "beyond": 0.43}, "included_correction_for_periodic_images_eV": 0.09, "near_atoms_angstrom": {"Si219": [1.66, -0.01, 0.53], "Si189": [0.65, -1.12, -1.39], "N235": [-0.91, -1.77, -1.63], "N10": [1.46, -0.13, 2.35], "N246": [2.18, 1.7, 0.15], "Si195": [-2.32, -0.71, -1.36], "N257": [1.16, -0.05, -2.69], "N273": [-2.18, 0.83, -1.89], "N8": [-1.78, 0.56, 2.49], "N252": [0.12, 2.53, -1.87], "N244": [2.9, -1.31, 0.38], "Ga26": [0.08, 1.03, 3.05], "N259": [-3.2, -0.61, 0.23], "Si167": [-3.07, 0.76, 1.23], "Si230": [1.33, 3.07, -0.72], "Si221": [2.18, -2.68, -0.53], "H168": [-2.83, 2.01, 0.49], "H174": [0.57, 3.1, 1.65], "Ga25": [1.05, -2.05, 3.06], "N183": [1.09, -4.06, -0.05], "Si227": [-3.18, 2.07, -2.33], "N9": [2.41, -3.27, 2.69], "N251": [3.62, -3.21, -1.43], "N5": [-4.4, 1.16, 2.47], "Ga16": [4.16, -2.87, 3.18], "Ga30": [2.0, -4.99, 3.21]}}, "change of HSE06's formation energy in a cell of twice the area, eV": 0.1, "higher_forms_without_the_electronic_search": {"r²SCAN": [{"eV_higher": 1.11, "net_spin_moment_mu_B": 0, "new_bonds_angstrom": {"Si189–Si219": 2.34, "Si223–N250": 2.11}, "broken_bonds_angstrom": {"Si189–N273": 2.88}}, {"eV_higher": 1.26, "net_spin_moment_mu_B": 0, "new_bonds_angstrom": {"N179–Si189": 2.12, "Si189–Si219": 2.51, "Si223–N250": 2.14}, "broken_bonds_angstrom": {"Si189–N273": 3.44}}]}}], "to_add_to_HSE06's_formation_energies_eV": {"with N from amorphous Si₃N₄ that is in equilibrium with the element Si": -1.57}, "charges_tried_and_not_held": {"r²SCAN": {"+4": "a hole lay in the stack's own filled states, wholly or in part", "−2": "an electron lay in the stack's own empty states, wholly or in part", "−3": "an electron lay in the stack's own empty states, wholly or in part", "−4": "an electron lay in the stack's own empty states, wholly or in part"}}, "agreement_of_the_functionals": {"formation_energies_of_one_sign": "4 of 5"}, "run_times": ["r²SCAN relaxation in our DFT code, 35 runs (291 to 292 atoms): 60 to 985 s each on 16 vCPUs (AMD EPYC, Intel Xeon, Intel Xeon 6975P-C).", "search of the defect's forms with the learned potential PET-MAD, 2 runs (291 atoms): 377 to 577 s each on 16 vCPUs (AMD EPYC, Intel Xeon).", "r²SCAN single point with a search for lower states in our DFT code (292 atoms): 124 s on 16 vCPUs (AMD EPYC).", "r²SCAN rough single points on the proposed forms in our DFT code, 6 runs (291 atoms): 57 to 215 s each on 16 vCPUs (AMD EPYC, AMD EPYC 9755, AMD EPYC 9R45, Intel Xeon, Intel Xeon 6975P-C).", "relaxations with a learned potential, and not DFT, 10 runs (291 atoms): 8 to 20 s each on one shared H100.", "r²SCAN single point with a search for lower states in our DFT code, 5 runs (291 atoms): 12 to 19 s each on one H100.", "r²SCAN relaxation in our DFT code, 4 runs (291 to 292 atoms): 13 to 16 s each on one H100.", "HSE06 relaxation in our DFT code (292 atoms): 520 s on 16 vCPUs (AMD EPYC).", "HSE06 single point with a search for lower states in our DFT code (292 atoms): 599 s on 32 vCPUs (AMD EPYC).", "HSE06 relaxation in our DFT code, 14 runs (291 to 584 atoms): 17 to 110 s each on one H100.", "HSE06 single point with a search for lower states in our DFT code, 12 runs (291 atoms): 38 to 144 s each on one H100.", "HISS single point with a search for lower states in our DFT code, 4 runs (291 atoms): 51 to 55 s each on one H100.", "HISS single point with a search for lower states in our DFT code, 2 runs (291 to 292 atoms): 620 to 1,196 s each on 32 vCPUs (AMD EPYC).", "TASK single point with a search for lower states in our DFT code, 5 runs (291 atoms): 13 to 19 s each on one H100.", "TASK single point with a search for lower states in our DFT code (292 atoms): 135 s on 16 vCPUs (AMD EPYC)."]}